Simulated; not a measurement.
{"formula": "MnNiPdPt", "space_group": "Pmmm", "property": "magnetic moments under pressure", "method": {"name": "r²SCAN, from cells of slightly less and more volume with the shape and atoms relaxed, at 0 K", "program": "dft", "known_error": "In our tests of r²SCAN on three strongly magnetic metals, the net moment's fall with pressure was within 12% of the measured one in two of them, but three times too small in YFe₂, and in 29 crystals whose d ln m/d ln V was 1 or more, another meta-GGA found no magnetic order in half, and typically differed by a factor of two in the rest."}, "notes": ["The values leave out spin–orbit coupling.", "The remaining notes are on the crystal's structure and ground state.", "r²SCAN can give a metal moments that are too large, or that the real one lacks, and can choose the wrong order."], "structure": {"cell": {"a": 3.669, "b": 3.879, "c": 3.871}, "sites": [["Mn", "1a", 0, 0, 0], ["Ni", "1g", 0, 0.5, 0.5], ["Pd", "1d", 0.5, 0, 0.5], ["Pt", "1f", 0.5, 0.5, 0]], "relaxed_in": "r²SCAN", "starting_structure": "a calculated one from the Open Quantum Materials Database"}, "values": {"log_moment_slope_with_log_volume": 0.46, "hydrostatic_bulk_modulus_GPa": 184}, "ground_state": {"method": "r²SCAN", "program": "dft", "energy_above_hull_meV_per_atom": 31, "magnetic_order": "ferromagnetic"}, "notes_on_the_results": {"notes": ["With 2% less and more volume (steps of 0.02 in ln V), and the shape and atoms relaxed, in the same magnetic order, the pressure changes by +3.85 and −3.51 GPa, which is a bulk modulus of 184 GPa. Each 1% of volume changes a by 0.29%, b by 0.37% and c by 0.35%.", "The integral of the spin density's size, which is 1.48 μB per atom, changes by −0.96% when squeezed and by +0.87% when stretched, so d ln m/d ln V is 0.46. The net moment changes by −0.056 and +0.050 μB per formula unit."]}, "run_times": {"this_property": ["r²SCAN relaxation in a fixed cell, 6 runs (4 atoms, 3,744 k-points, spin-polarised, 1 step): 18 to 22 s each on 16 vCPUs (AMD EPYC), summing to 2.0 min."]}}